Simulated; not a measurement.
{"material": "amorphous As₂₉Ge₂₈Te₂₃Se₂₀", "family": "selector and phase-change alloys", "design": {"base": "As", "second": "Se", "second_percent": 20, "third": "Te", "third_percent": 23, "fourth": "Ge", "fourth_percent": 28}, "nominal_atomic_percent": {"As": 29.0, "Ge": 28.0, "Se": 20.0, "Te": 23.0}, "method": "One cell of this glass, which learned potentials quenched from the melt and DFT then relaxed. One cell's values scatter about the glass's. The melts were cooled under a load, which was chosen to bring six trial glasses near their measured densities. So fast a quench leaves more disorder than a real glass has, and the composition may really crystallise or unmix. VASP then calculated the cells in r²SCAN+rVV10 at one k-point, without spin. A cell counts as relaxed if no force is over 0.15 eV/Å. A learned potential proposes how the ions follow a strain or a field, and directions in which it slides are pinned. That can leave one cell's modulus a fifth too high. The moduli are Voigt's averages, an upper bound. Neighbours are counted within 0.4 Å of the sum of their covalent radii but not across four-membered rings, and their means are over the atoms. The mean bond length averages each kind of bond's median. The formation energy is from the elements' crystals and molecules, whose runs had their own cutoff and k-meshes, with no correction. The electrons' responses are plain r²SCAN's. The spectrum is of independent electrons on a finer mesh, with the empty bands raised by HSE06's shift. Tauc's line is fitted where α is 100,000 to 400,000 per cm. The index is at 1550 nm, from that spectrum alone. The index leaves out the defects' absorption, below the Tauc gap or under 0.25 eV in r²SCAN. A nearly gapless cell's index can be a fifth from the others'.", "check_against_measurements": {"summary": "Against measurements on chalcogenide films and glasses, this method's mean error, and its root-mean-square error in a change, were: density 3% low and 4% (32 cases, and 1 with no value); Young's modulus 14% low and 20% (32 cases); index 7% high and 11% (18 cases); dielectric constant κ 4% high and 24% (8 cases, and 2 with no value); Tauc gap 22% low and 29% (27 cases). Over amorphous materials of all sorts, they were 1% high and 2% for 50 bond lengths, and 1% high and 13% for 53 coordination numbers. Between like materials the Tauc gap did no better than predicting no change. There were too few cases to judge dielectric constant κ. No formation energy or thermal conductivity was compared.", "properties": {"density": {"bar": "met", "least_change_taken_as_resolved": "10%"}, "Young's modulus": {"bar": "missed, with an error in a change of 20%, against a bar of 13% and 44% for predicting no change", "least_change_taken_as_resolved": "22%"}, "refractive index": {"bar": "missed, with an error in a change of 11%, against a bar of 3.5% and 22% for predicting no change", "least_change_taken_as_resolved": "13%"}, "mean bond length": {"bar": "missed, with an error in a change of 2.7% among films, against a bar of 2% and 22% for predicting no change", "least_change_taken_as_resolved": "4%"}, "mean coordination number": {"bar": "missed, with an error in a change of 13% (15% among films), against a bar of 10% and 69% for predicting no change", "least_change_taken_as_resolved": "17%"}}, "failed": {"Tauc gap, between like materials": "an error in a change of 29%, against a bar of 9% and 24% for predicting no change"}}, "atoms_in_the_cell": {"As": 30, "Ge": 29, "Se": 21, "Te": 24}, "density_g_per_cm3": 4.878, "youngs_modulus_gpa": 24.058, "mean_coordination": 2.865, "mean_bond_length_angstrom": 2.514, "formation_energy_ev_per_atom": 0.004, "bulk_modulus_gpa": 19.955, "shear_modulus_gpa": 9.26, "failures": [], "structure_from_the_learned_potential": {"cubic_cell_side_angstrom": 14.538, "positions_angstrom": {"As": [[3.246, 7.128, 9.671], [2.327, 6.474, 6.471], [6.141, 9.865, 4.641], [5.94, 11.395, 12.168], [5.066, 2.531, 3.226], [8.064, 10.956, 13.605], [8.377, 0.868, 11.029], [11.73, 3.497, 3.887], [9.3, 10.375, 6.066], [0.91, 5.131, 11.282], [4.607, 1.706, 10.025], [3.939, 3.325, 11.784], [6.244, 5.56, 7.161], [11.264, 11.352, 11.722], [2.812, 0.018, 9.764], [13.41, 0.382, 5.658], [6.657, 0.759, 2.53], [0.087, 3.584, 0.819], [1.2, 1.29, 8.325], [6.908, 3.163, 6.849], [1.87, 1.898, 0.665], [5.475, 14.077, 4.34], [3.942, 8.121, 7.481], [0.407, 13.679, 7.236], [10.473, 6.56, 11.011], [9.331, 8.838, 1.882], [2.286, 13.613, 5.66], [11.717, 5.389, 2.227], [3.634, 10.216, 0.048], [8.427, 3.646, 4.989]], "Ge": [[2.035, 2.079, 12.745], [14.029, 2.802, 3.112], [8.873, 8.73, 7.937], [8.539, 6.508, 6.863], [6.046, 0.154, 11.299], [9.642, 14.406, 5.614], [10.022, 12.409, 13.464], [1.074, 7.133, 8.479], [10.407, 13.026, 9.943], [13.199, 12.84, 11.838], [8.51, 3.283, 10.613], [7.987, 6.892, 11.177], [2.396, 10.028, 7.119], [9.51, 6.456, 2.607], [1.315, 5.187, 2.259], [6.982, 12.152, 4.417], [0.725, 11.283, 12.335], [3.967, 3.177, 1.122], [11.509, 10.475, 7.244], [8.902, 8.653, 14.02], [8.961, 3.238, 8.201], [13.242, 9.441, 5.73], [2.645, 8.872, 11.333], [3.816, 10.611, 3.897], [11.851, 1.443, 12.872], [6.617, 11.533, 1.093], [6.659, 4.367, 3.495], [8.633, 1.471, 3.899], [12.946, 7.127, 3.498]], "Se": [[0.475, 7.385, 2.338], [6.4, 12.585, 10.149], [11.052, 8.79, 8.911], [7.165, 7.171, 13.381], [3.533, 8.984, 2.093], [10.266, 5.196, 7.838], [6.762, 4.941, 10.486], [2.889, 11.24, 11.187], [9.296, 7.419, 4.807], [7.822, 5.101, 1.568], [12.187, 0.306, 10.651], [3.589, 8.144, 13.376], [1.081, 4.099, 4.363], [0.084, 2.915, 11.678], [8.183, 12.567, 6.559], [1.874, 14.376, 11.987], [8.466, 12.411, 2.566], [12.288, 12.35, 8.455], [3.509, 5.492, 1.378], [13.117, 7.03, 5.886], [10.559, 1.873, 2.52]], "Te": [[1.216, 11.262, 0.361], [5.363, 6.203, 4.763], [5.507, 13.593, 13.62], [9.273, 0.471, 13.472], [11.27, 12.736, 1.187], [14.504, 8.672, 11.767], [0.274, 9.668, 8.584], [10.537, 1.222, 7.648], [11.181, 7.754, 13.235], [11.73, 13.06, 4.799], [3.889, 12.949, 2.586], [6.701, 8.908, 2.221], [1.193, 10.218, 4.837], [0.034, 6.418, 13.454], [10.395, 4.152, 12.132], [13.315, 13.974, 14.279], [3.079, 1.5, 6.51], [3.122, 4.463, 7.958], [5.674, 2.884, 13.716], [13.717, 5.613, 9.386], [12.25, 9.625, 3.27], [0.219, 0.303, 3.411], [7.098, 8.973, 9.852], [3.888, 12.146, 7.205]]}}, "structure_relaxed_by_dft": {"cubic_cell_side_angstrom": 14.564, "positions_angstrom": {"As": [[3.171, 7.115, 9.825], [2.373, 6.381, 6.584], [6.247, 9.885, 4.627], [5.928, 11.417, 12.314], [5.08, 2.502, 3.222], [8.115, 11.02, 13.634], [8.38, 0.873, 11.121], [11.694, 3.402, 3.854], [9.49, 10.478, 6.025], [0.798, 4.997, 11.287], [4.654, 1.76, 10.06], [3.923, 3.392, 11.797], [6.247, 5.518, 7.227], [11.219, 11.593, 11.444], [2.862, 0.086, 9.715], [13.62, 0.377, 5.707], [6.653, 0.718, 2.496], [0.085, 3.518, 0.836], [1.243, 1.411, 8.305], [6.94, 3.142, 6.894], [1.891, 1.865, 0.675], [5.491, 14.053, 4.326], [3.944, 8.054, 7.641], [0.506, 13.701, 7.327], [10.491, 6.666, 10.953], [9.376, 8.819, 1.87], [2.37, 13.594, 5.745], [11.744, 5.382, 2.292], [3.575, 10.068, 0.12], [8.448, 3.597, 4.997]], "Ge": [[2.085, 2.036, 12.767], [14.004, 2.688, 3.099], [8.943, 8.816, 7.894], [8.54, 6.542, 6.886], [6.018, 0.182, 11.42], [9.722, 14.447, 5.526], [10.093, 12.452, 13.333], [1.03, 7.1, 8.535], [10.305, 13.309, 9.792], [13.278, 13.032, 11.323], [8.601, 3.305, 10.682], [8.017, 6.957, 11.143], [2.436, 9.995, 7.145], [9.504, 6.435, 2.621], [1.214, 5.16, 2.313], [7.055, 12.172, 4.39], [0.528, 11.3, 12.59], [3.957, 3.164, 1.149], [11.613, 10.6, 7.298], [8.864, 8.696, 14.039], [9.009, 3.232, 8.24], [13.34, 9.536, 5.801], [2.526, 8.835, 11.48], [3.868, 10.607, 3.972], [11.795, 1.515, 12.864], [6.752, 11.612, 1.138], [6.668, 4.332, 3.517], [8.607, 1.433, 3.868], [12.935, 7.143, 3.598]], "Se": [[0.391, 7.373, 2.324], [6.368, 12.618, 10.297], [11.124, 8.856, 8.89], [7.138, 7.247, 13.327], [3.593, 8.887, 2.208], [10.278, 5.23, 7.886], [6.829, 4.971, 10.474], [2.79, 11.189, 11.497], [9.234, 7.435, 4.782], [7.752, 5.149, 1.575], [11.873, 0.703, 10.536], [3.346, 7.967, 13.539], [0.773, 4.188, 4.446], [0.075, 2.739, 11.681], [8.265, 12.593, 6.539], [2.133, 14.36, 12.0], [8.618, 12.445, 2.616], [12.274, 12.58, 8.357], [3.463, 5.452, 1.58], [13.094, 7.114, 5.984], [10.431, 1.951, 2.38]], "Te": [[1.185, 11.055, 0.568], [5.321, 6.108, 4.828], [5.502, 13.643, 13.753], [9.257, 0.445, 13.554], [11.597, 12.554, 0.875], [14.424, 8.57, 11.795], [0.301, 9.692, 8.639], [10.636, 1.304, 7.484], [11.138, 7.92, 13.175], [11.862, 13.277, 4.641], [3.851, 12.93, 2.602], [6.723, 8.952, 2.206], [1.234, 10.169, 4.834], [14.421, 6.263, 13.412], [10.509, 4.282, 12.123], [13.424, 14.013, 13.961], [3.138, 1.52, 6.516], [3.238, 4.382, 8.097], [5.641, 2.923, 13.737], [13.702, 5.495, 9.344], [12.242, 9.638, 3.331], [0.423, 0.271, 3.45], [7.142, 9.045, 9.807], [4.006, 12.07, 7.237]]}}, "run_times": ["melt and quench on a learned NEP in LAMMPS, and an anneal on PET-MAD-S 1.6, 6 runs (96 to 104 atoms): 746 to 1,380 s each on 4 vCPUs (AMD EPYC, Intel Xeon).", "r²SCAN+rVV10 relaxation in VASP, 6 runs (96 to 104 atoms): 460 to 1,105 s each on 16 vCPUs (AMD EPYC, Intel Xeon).", "r²SCAN response to a field in VASP, 4 runs (96 to 104 atoms): 1,683 to 3,593 s each on 16 vCPUs (AMD EPYC).", "r²SCAN+rVV10 force constants in VASP, 4 runs (96 to 104 atoms): 600 to 730 s each on 16 vCPUs (AMD EPYC).", "r²SCAN+rVV10 elastic constants in VASP, 6 runs (96 to 104 atoms): 670 to 1,202 s each on 16 vCPUs (AMD EPYC, Intel Xeon).", "HSE06 levels in VASP, 4 runs (96 to 104 atoms): 177 to 238 s each on 16 vCPUs (AMD EPYC, Intel Xeon).", "r²SCAN optical spectrum in VASP, 4 runs (96 to 104 atoms): 399 to 735 s each on 16 vCPUs (AMD EPYC, Intel Xeon)."]}